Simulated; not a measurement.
{"title": "On amorphous AlOF, one Al atom takes 1 acac in exchange for the surface's halide", "sort": "ligand exchange", "process": "A model of a step in thermal atomic layer etching. Materials and reagents are varied systematically, so this pair needn't be a known or workable etch.", "surface": "amorphous AlOF. The reacting atom is one of the top Al atoms, chosen for its bonds to F. As prepared it has 4 F and 2 O as neighbours, of which 1 F is terminal. But the starting surface here is a rebuilt form that a search found, 0.21 eV below the prepared one in r²SCAN+rVV10, in which the Al atom has 4 F and 2 O as neighbours. An O and an F have also traded sites about 5 Å from that atom, which gives 0.05 eV of that gain.", "notation": "Each energy is that of its equation's right side less the left, so it's negative where energy is released. What isn't in square brackets is a gas. acac is acetylacetonate.", "series": [{"series": "On fluorides and fluorinated surfaces, a metal atom takes 1 acac in exchange for the surface's halide", "what_changes": "the surface", "here": "amorphous AlOF"}, {"series": "On amorphous AlOF, one Al atom takes 1 of an anionic ligand in exchange for the surface's halide", "what_changes": "the ligand", "here": "acac"}, {"series": "On amorphous AlOF, one Al atom takes one acac after another", "what_changes": "their number", "here": 1}], "method": {"slab": "The slab is the lowest of 16 melts that were quenched within about 25 ps by the learned potential PET-MAD with D3(BJ). Both its sides were relaxed in r²SCAN+rVV10 before its lowest atoms were held. For this record DFT relaxed all but the 50 held atoms of the slab's 108 (Al₃₆O₃₆F₃₆), in a periodic cell of 11.80 by 11.80 Å at 90° (1.39 nm²) that is 30 Å high.", "dft": "Plane-wave PAW DFT in our DFT code, with a cutoff of 570 eV (around which the plane waves fade out), the Γ point alone, Gaussian smearing of 0.02 eV and a dipole correction. Each gas is one molecule in a box, at the same cutoff. Structures were converged on r²SCAN+rVV10's own forces, to 0.03 eV/Å unless a doubt says otherwise, by our optimiser, in which a learned potential only chooses the next point. Each energy is then a single point with a search for lower electronic states, magnetic ones included. The values in HSE06-D3(BJ), rev-vdW-DF2, RPBE and ωB97M-V are such single points on r²SCAN+rVV10's structures, and not those methods' own minima or saddles. RPBE has no dispersion term, so can put a state that dispersion binds, as it does a large adsorbed molecule, far too high.", "search": "Each changed surface was searched with the potential PET-MAD-S 1.6, learned from r²SCAN without spin, with D3(BJ) added, in 432 to 672 relaxations from random starts, short hot dynamics, ligands placed anew and hops of anions. Only forms in which every ligand is whole and bonded to the reacting atom, and no other metal atom has moved by over 1.6 Å, were counted. Those counts include a deeper search, from new starts and with more moves of anions, for the starting surface, the surface with 1 acac on its Al atom and 1 F fewer and the surface without its Al atom and 3 F. The prepared surface stays the start unless DFT puts another form over 0.1 eV lower. A further search began from a form of the state before that DFT had relaxed. The vacancy was also searched without the limit on moves. More starts were then made from these states' forms and their relatives' (with other ligands, or more or fewer, on this slab or a like one), and most were first relaxed and ranked with a second learned potential. Such a start led DFT to the given form of [the starting surface], [the surface without its Al atom and 3 F] and [the surface without its Al atom and 3 F, with its other metal atoms free to change sites]. This record's counts and times leave out that ranking, and the starts that weren't kept. Molecules' shapes and spins were searched with the learned potential OrbMol-v2. DFT relaxed the lowest one or few of each, and its own lowest is given. A lower form may exist."}, "known_errors": ["This sort missed our check against the temperatures at which chlorosilanes and TiCl₄ begin to etch fluoride powders, which tests only an order. Over 17 cases, the energy of an atom's whole removal from one flat face in r²SCAN+rVV10 put 28 of 38 like pairs (74%) in the measured order, where the mark was 75% and chance gives 50%. Those cases rest on seven slabs, and no other ligand or sort of surface was tested.", "A search with twice the effort and another seed led DFT to a form of one of the changed surfaces over 0.1 eV lower in 11 of 46 repeated cases (by up to 1.33 eV). Those repeats were made without any deeper search. On halides, slabs with 1.5 to 2.1 times the atoms changed 12 cases' energies by 0.076 eV on average (2.1% of their mean size), and by at most 0.22. VASP, on the same structures and where it found the same total moments, changed 26 cases' energies by 0.035 eV on average (1.3% of their mean size), and by at most 0.18. A finer k-mesh changed 24 cases' energies by 0.007 eV on average (0.2% of their mean size), and by at most 0.08.", "With two or more ligands on the atom, one search alone can miss a far lower form. ", "Molecules and crystals passed our check of the changes between like cases, against measured or tabulated enthalpies, which include the vibrations that these energies lack. r²SCAN+rVV10's mean errors, with their shares of the enthalpies' mean size, were 0.17 eV (5%) for 19 sublimations of halides, 0.10 eV (9%) for 13 gaseous dimers and adducts, 0.31 eV (33%) for 9 gas reactions that each exchange two to four F for Cl (half of it from InF₃ alone) and 0.33 eV (35%) for 4 reactions that form gaseous acetylacetonates. In the first two groups its values mostly lie above the enthalpies. On r²SCAN+rVV10's structures the four shares were 4, 8, 50 and 52% in HSE06-D3(BJ); 11, 10, 39 and 46% in rev-vdW-DF2; 43, 42, 41 and 53% in RPBE; 4, 5, 35 and 24% in ωB97M-V.", "Energies are electronic ones, extrapolated to no smearing, with no zero-point, thermal or entropy terms and no spin–orbit coupling. They hold for this slab and coverage, and the slab's size wasn't varied for this case.", "These are differences between minima. No barrier was calculated, nor any decomposition of the ligands, and each gas is the one written molecule, though some would condense or form larger ones."], "doubts": ["An amorphous surface has many unlike sites, and this is one site of one small model."], "values": [{"quantity": "energy to take up the last ligand from its acid", "definition": "[the starting surface] + Hacac → [the surface with 1 acac on its Al atom and 1 F fewer] + HF", "eV": {"r²SCAN+rVV10": -0.95, "HSE06-D3(BJ)": -1.03, "rev-vdW-DF2": -0.8, "RPBE": -0.08, "ωB97M-V": -1.0}, "agreement": "The 4 methods with dispersion agree on the sign, and span 0.23 eV, or 24% of r²SCAN+rVV10's value. RPBE, without dispersion, has the same sign as r²SCAN+rVV10."}, {"quantity": "energy for the atom to leave with its ligands", "definition": "[the surface with 1 acac on its Al atom and 1 F fewer] → [the surface without its Al atom and 3 F] + AlF₂(acac)", "eV": {"r²SCAN+rVV10": 5.32, "HSE06-D3(BJ)": 5.08, "rev-vdW-DF2": 4.35, "RPBE": 1.98, "ωB97M-V": 5.2}, "agreement": "The 4 methods with dispersion agree on the sign, and span 0.97 eV, or 18% of r²SCAN+rVV10's value. RPBE, without dispersion, has the same sign as r²SCAN+rVV10."}, {"quantity": "energy for the atom to leave as its plain halide", "definition": "[the starting surface] → [the surface without its Al atom and 3 F] + AlF₃", "eV": {"r²SCAN+rVV10": 5.57, "HSE06-D3(BJ)": 5.24, "rev-vdW-DF2": 4.59, "RPBE": 2.79, "ωB97M-V": 5.41}, "agreement": "The 4 methods with dispersion agree on the sign, and span 0.98 eV, or 18% of r²SCAN+rVV10's value. RPBE, without dispersion, has the same sign as r²SCAN+rVV10."}, {"quantity": "energy of the whole removal from this site", "definition": "[the starting surface] + Hacac → [the surface without its Al atom and 3 F] + AlF₂(acac) + HF", "eV": {"r²SCAN+rVV10": 4.37, "HSE06-D3(BJ)": 4.04, "rev-vdW-DF2": 3.55, "RPBE": 1.91, "ωB97M-V": 4.2}, "agreement": "The 4 methods with dispersion agree on the sign, and span 0.82 eV, or 19% of r²SCAN+rVV10's value. RPBE, without dispersion, has the same sign as r²SCAN+rVV10."}, {"quantity": "energy of the vacancy's healing", "definition": "[the surface without its Al atom and 3 F] → [the surface without its Al atom and 3 F, with its other metal atoms free to change sites]", "eV": {"HSE06-D3(BJ)": -0.72, "rev-vdW-DF2": -0.57, "RPBE": -0.14, "ωB97M-V": -0.73}}, {"quantity": "energy to take up the last ligand from another reagent", "definition": "[the starting surface] + Sn(acac)₂ → [the surface with 1 acac on its Al atom and 1 F fewer] + SnF(acac)", "eV": {"r²SCAN+rVV10": -1.18, "HSE06-D3(BJ)": -1.26, "rev-vdW-DF2": -1.07, "RPBE": -0.64, "ωB97M-V": -1.15}, "agreement": "The 4 methods with dispersion agree on the sign, and span 0.19 eV, or 16% of r²SCAN+rVV10's value. RPBE, without dispersion, has the same sign as r²SCAN+rVV10."}, {"quantity": "energy of the whole removal from this site by that reagent", "definition": "[the starting surface] + Sn(acac)₂ → [the surface without its Al atom and 3 F] + AlF₂(acac) + SnF(acac)", "eV": {"r²SCAN+rVV10": 4.14, "HSE06-D3(BJ)": 3.81, "rev-vdW-DF2": 3.29, "RPBE": 1.34, "ωB97M-V": 4.05}, "agreement": "The 4 methods with dispersion agree on the sign, and span 0.85 eV, or 21% of r²SCAN+rVV10's value. RPBE, without dispersion, has the same sign as r²SCAN+rVV10."}], "notes": ["With 1 acac, 1 of the surface's own O has changed site. That state's energy includes this, on which the methods can differ much.", "Around the vacancy, 1 of the surface's own O has changed site. That state's energy includes this, on which the methods can differ much.", "The energies of leaving and removal are to the vacancy at the atom's own site. Adding the energy of healing gives them once its neighbours have moved."], "states": {"about": "All of these are r²SCAN+rVV10's, unless a key names another method. An atom's number is its place in the cell, and a bonded neighbour is any atom within about 1.3 times the sum of the covalent radii. A slab's gap and edges are those of the whole thin slab at its k-points, surface states and underside included, so they aren't the material's own. Where a molecule has no bound empty level, its LUMO is a state of its box. The dipole is the whole cell's, and is positive where its positive end is on top. Numbers differ from state to state. Positions are those of the reacting atom, its ligands and their bonded neighbours, or of the atoms around a vacancy, with the vacuum along +z.", "each": [{"state": "the starting surface", "formula": "Al₃₆O₃₆F₃₆", "other_starts_relaxed_by_dft_lie_higher_by_eV": [0.05, 0.17, 0.21], "bonded_neighbours_Å": {"Al1": "F51 1.67, F59 1.93, F38 1.97, F57 2.10, O92 1.83, O83 1.92"}, "bonds_that_tie_it_to_the_surface_Å": {"Al1": [1.83, 1.92, 1.93, 1.97, 2.1]}, "bader_charges_e": {"Al1": 2.63}, "gap_eV": {"r²SCAN+rVV10": 4.72, "HSE06-D3(BJ)": 5.81}, "band_edges_from_the_vacuum_eV": {"r²SCAN+rVV10": {"highest_filled": -8.17, "lowest_empty": -3.46}, "HSE06-D3(BJ)": {"highest_filled": -9.03, "lowest_empty": -3.23}}, "dipole_e_Å": -0.18, "positions_Å": "Al1 8.30 4.44 13.32; F38 10.25 4.76 13.24; F51 8.59 3.05 14.20; F57 8.59 6.01 14.68; F59 6.50 4.71 13.95; O83 7.48 3.70 11.75; O92 8.21 5.95 12.31"}, {"state": "the surface with 1 acac on its Al atom and 1 F fewer", "formula": "Al₃₆C₅H₇O₃₈F₃₅", "other_starts_relaxed_by_dft_lie_higher_by_eV": [0.0, 0.32, 0.47, 0.58], "bonded_neighbours_Å": {"Al1": "O91 1.80, O108 1.80, O82 1.88, O114 2.02, F58 1.93, F56 1.95"}, "bonds_that_tie_it_to_the_surface_Å": {"Al1": [1.8, 1.88, 1.93, 1.95]}, "ligands'_bonds_to_metal_atoms_Å": ["acac: O108–Al1 1.80, O114–Al1 2.02, O114–Al3 1.91"], "rise_from_its_starting_place_Å": -0.03, "bader_charges_e": {"Al1": 2.62, "O108": -1.35, "O114": -1.42, "sum over the ligands": -0.84}, "gap_eV": {"r²SCAN+rVV10": 3.28, "HSE06-D3(BJ)": 4.45}, "band_edges_from_the_vacuum_eV": {"r²SCAN+rVV10": {"highest_filled": -7.1, "lowest_empty": -3.82}, "HSE06-D3(BJ)": {"highest_filled": -7.95, "lowest_empty": -3.5}}, "dipole_e_Å": 0.65, "positions_Å": "Al1 8.28 4.47 13.30; Al3 8.01 7.34 13.61; F56 10.21 4.69 13.16; F58 6.46 4.62 13.94; O82 7.52 3.68 11.78; O91 8.15 5.98 12.32; O108 8.61 3.13 14.45; C109 8.95 3.20 15.69; C110 9.22 1.90 16.35; C111 9.08 4.39 16.43; C112 8.88 5.68 15.96; C113 8.99 6.87 16.83; O114 8.58 5.89 14.70; H115 9.41 2.00 17.42; H116 10.09 1.43 15.89; H117 8.38 1.22 16.20; H118 9.35 4.29 17.47; H119 9.69 7.59 16.38; H120 9.31 6.60 17.83; H121 8.02 7.37 16.88"}, {"state": "Hacac", "formula": "C₅H₈O₂", "bonded_neighbours_Å": {"H1": "O8 1.03"}, "bader_charges_e": {"H1": 0.65, "O8": -1.2}}, {"state": "HF", "formula": "HF", "bonded_neighbours_Å": {"H1": "F2 0.92"}, "bader_charges_e": {"H1": 0.72, "F2": -0.72}}, {"state": "the surface without its Al atom and 3 F", "formula": "Al₃₅O₃₆F₃₃", "other_starts_relaxed_by_dft_lie_higher_by_eV": [0.07, 0.2, 0.29, 0.48], "bonded_neighbours_Å": {"F53": "Al2 1.87, Al7 2.02, Al22 2.11", "F55": "Al20 1.65", "O79": "Al6 1.68, Al22 1.73", "F37": "Al30 1.81, Al2 2.04", "Al22": "O79 1.73, O78 1.76, O81 1.82, O70 1.88, F53 2.11", "Al2": "O77 1.79, O100 1.83, O98 1.85, F53 1.87, F37 2.04", "Al30": "O94 1.76, O83 1.76, F37 1.81, F41 1.97, F54 2.11", "Al7": "O77 1.74, O97 1.76, O70 1.77, O83 1.82, F53 2.02"}, "gap_eV": {"r²SCAN+rVV10": 4.29, "HSE06-D3(BJ)": 5.41}, "dipole_e_Å": -0.19, "positions_Å": "Al2 20.20 7.27 13.61; Al7 21.09 7.03 10.95; Al22 18.78 5.18 10.91; Al30 23.31 5.81 12.74; F37 21.96 6.26 13.87; F53 20.14 5.91 12.34; F55 18.23 4.63 14.16; O79 19.24 3.65 11.57"}, {"state": "AlF₂(acac)", "formula": "AlC₅H₇O₂F₂", "bonded_neighbours_Å": {"Al1": "F2 1.65, F3 1.65, O10 1.80, O4 1.80"}, "bader_charges_e": {"Al1": 2.6, "F2": -0.88, "F3": -0.88, "O4": -1.35, "O10": -1.35}, "homo_lumo_gap_eV": {"r²SCAN+rVV10": 3.88, "HSE06-D3(BJ)": 4.72}, "positions_Å": "Al1 7.60 10.07 7.10; F2 6.19 9.71 6.33; F3 8.78 10.78 6.19; O4 7.27 11.06 8.56; C5 7.49 10.70 9.78; C6 7.14 11.71 10.81; C7 8.03 9.46 10.13; C8 8.38 8.48 9.20; C9 8.95 7.18 9.64; O10 8.25 8.62 7.93; H11 7.33 11.36 11.82; H12 6.08 11.97 10.71; H13 7.70 12.63 10.63; H14 8.18 9.25 11.18; H15 9.04 7.11 10.72; H16 9.93 7.04 9.18; H17 8.31 6.37 9.27"}, {"state": "AlF₃", "formula": "AlF₃", "bonded_neighbours_Å": {"Al1": "F4 1.63, F3 1.63, F2 1.63"}, "bader_charges_e": {"Al1": 2.6, "F4": -0.87}}, {"state": "the surface without its Al atom and 3 F, with its other metal atoms free to change sites", "formula": "Al₃₅O₃₆F₃₃", "other_starts_relaxed_by_dft_lie_higher_by_eV": [0.17, 0.2, 0.35, 0.63, 0.95, 1.04], "bonded_neighbours_Å": {"Al34": "F50 1.65, O79 1.75, O88 1.78, O98 1.83", "F50": "Al34 1.65", "O88": "Al34 1.78, Al7 1.92, Al2 2.00, Al22 2.03", "O79": "Al34 1.75, Al6 1.76, Al22 1.91", "Al2": "O77 1.76, O98 1.86, O88 2.00, F54 1.80, F37 1.88", "F37": "Al30 1.85, Al2 1.88", "Al20": "F40 1.66, O81 1.78, O86 1.79, O98 1.84", "Al30": "O83 1.74, O94 1.74, F37 1.85, F41 1.93, F55 2.10"}, "gap_eV": {"r²SCAN+rVV10": 4.68, "HSE06-D3(BJ)": 5.76}, "dipole_e_Å": -0.18}, {"state": "Sn(acac)₂", "formula": "SnC₁₀H₁₄O₄", "bonded_neighbours_Å": {"Sn1": "O8 2.15, O22 2.15, O2 2.26, O16 2.26"}, "bader_charges_e": {"Sn1": 1.45, "O22": -1.25}}, {"state": "SnF(acac)", "formula": "SnC₅H₇O₂F", "bonded_neighbours_Å": {"Sn1": "F2 1.96, O9 2.13, O3 2.13"}, "bader_charges_e": {"Sn1": 1.44, "O9": -1.25}}]}, "run_times": ["r²SCAN+rVV10 relaxation in our DFT code, with the learned potential PET-MAD choosing the steps, 23 runs (104 to 121 atoms): 40 to 246 s each on 16 vCPUs (AMD EPYC, AMD EPYC 9755, Intel Xeon, Intel Xeon 6975P-C).", "r²SCAN+rVV10 single point in our DFT code, with a search for lower electronic states, 23 runs (104 to 121 atoms): 45 to 262 s each on 16 vCPUs (AMD EPYC, AMD EPYC 9755, Intel Xeon).", "search for low forms with the learned potential PET-MAD and D3(BJ), 9 runs (104 to 121 atoms): 757 to 4,035 s each on 16 vCPUs (AMD EPYC, Intel Xeon).", "search for low forms with the learned potential PET-MAD and D3(BJ) (108 atoms): 3,454 s on 32 vCPUs (AMD EPYC).", "rev-vdW-DF2 single point in our DFT code, with a search for lower electronic states, 4 runs (104 to 121 atoms): 74 to 80 s each on 16 vCPUs (AMD EPYC 9755, Intel Xeon).", "RPBE single point in our DFT code, with a search for lower electronic states, 4 runs (104 to 121 atoms): 34 to 44 s each on 16 vCPUs (AMD EPYC, AMD EPYC 9755).", "HSE06-D3(BJ) single point in our DFT code, with a search for lower electronic states, 3 runs (104 to 108 atoms): 12 to 19 s each on one H100.", "ωB97M-V single point in our DFT code, with a search for lower electronic states, 3 runs (104 to 108 atoms): 28 to 35 s each on one H100.", "HSE06-D3(BJ) single point in our DFT code, with a search for lower electronic states (121 atoms): 476 s on 16 vCPUs (Intel Xeon).", "ωB97M-V single point in our DFT code, with a search for lower electronic states (121 atoms): 1,007 s on 16 vCPUs (Intel Xeon).", "search for a molecule's low forms with the learned potential OrbMol-v2, 6 runs (2 to 29 atoms): 16 to 932 s each on 8 vCPUs (AMD EPYC).", "r²SCAN+rVV10 relaxation of a molecule in our DFT code, with the learned potential OrbMol-v2 choosing the steps, 6 runs (2 to 29 atoms): 12 to 823 s each on 16 vCPUs (AMD EPYC).", "r²SCAN+rVV10 single point of a molecule in our DFT code, with a search for lower electronic states, 4 runs (2 to 16 atoms): 29 to 53 s each on 8 vCPUs (AMD EPYC).", "rev-vdW-DF2 single point of a molecule in our DFT code, with a search for lower electronic states, 4 runs (2 to 16 atoms): 18 to 34 s each on 8 vCPUs (AMD EPYC).", "RPBE single point of a molecule in our DFT code, with a search for lower electronic states, 4 runs (2 to 16 atoms): 9 to 20 s each on 8 vCPUs (AMD EPYC).", "HSE06-D3(BJ) single point of a molecule in our DFT code, with a search for lower electronic states, 3 runs (15 to 29 atoms): 13 to 19 s each on one H200.", "ωB97M-V single point of a molecule in our DFT code, with a search for lower electronic states, 4 runs (15 to 29 atoms): 18 to 29 s each on one H200.", "HSE06-D3(BJ) single point of a molecule in our DFT code, with a search for lower electronic states, 2 runs (2 to 4 atoms): 19 to 20 s each on 8 vCPUs (AMD EPYC).", "ωB97M-V single point of a molecule in our DFT code, with a search for lower electronic states, 2 runs (2 to 4 atoms): 63 to 66 s each on 8 vCPUs (AMD EPYC).", "r²SCAN+rVV10 single point of a molecule in our DFT code, with a search for lower electronic states, 2 runs (17 to 29 atoms): 33 to 47 s each on 16 vCPUs (AMD EPYC).", "rev-vdW-DF2 single point of a molecule in our DFT code, with a search for lower electronic states, 2 runs (17 to 29 atoms): 25 to 32 s each on 16 vCPUs (AMD EPYC).", "RPBE single point of a molecule in our DFT code, with a search for lower electronic states, 2 runs (17 to 29 atoms): 17 s each on 16 vCPUs (AMD EPYC).", "HSE06-D3(BJ) single point of a molecule in our DFT code, with a search for lower electronic states (17 atoms): 13 s on one H100."]}